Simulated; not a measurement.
{"fragment": "O", "formula": "O", "covered_by": "O*, 21 in the cell, or 13.7 a nm²", "face": "NbSi₂(10-12)", "about": "Part of a network of reactions for the thermal atomic layer deposition of NbSi2 on itself. The slab was cut from the crystal at rev-vdW-DF2's lattice (a = 4.810, c = 6.607 Å), and is 7.6 Å thick, with its lowest 52% of atoms held and Si outermost. In rev-vdW-DF2 it had the lowest surface energy, by only 1 to 3%, of 24 endings of 6 low-index faces that aren't polar, each in its smallest cell, at chemical potentials midway between those of the film's equilibria with its two neighbouring solids. In rev-vdW-DF2's tests of this slab with Cl, CO and an adatom, a finer k-mesh than the energies' moved an energy of adsorption by up to 0.006 eV (0.5%), a wider cell (where the site was the same) by 0.01 eV (1.0%), and more held layers by 0.03 eV (2.5%), where the percentages are of those energies' mean size.", "method": "Plane-wave PAW DFT in our DFT code. rev-vdW-DF2 made the structures and vibrations, from starts that learned potentials proposed, and r²SCAN+rVV10, optB88-vdW and RPBE are single points on those structures. optB88-vdW is close kin to rev-vdW-DF2, so their agreement shows little. RPBE has no dispersion, so it binds large fragments too weakly, to the slab and to each other. A star marks what is adsorbed. Energies are electronic, with no zero-point energy unless they say so. PET-MAD ran with D3 dispersion. The slab is Nb27Si60, with its lowest 45 atoms held, in a cell of 1.53 nm² by 22.5 Å, with a dipole correction. Its k-mesh is 2×2 shifted for structures and 3×3 shifted for energies, which are extrapolated from a Gaussian smearing of 0.2 eV. Each energy had a search for lower electronic states. rev-vdW-DF2's also tested for a magnet, and the other methods have spin only where it found one. In a bond or a structure the slab's atoms are marked (s) and the layer's (l), and z is from the slab's highest atom under the layer alone. Atoms count as bonded within 1.22 times the sum of their covalent radii plus 0.1 Å, and hollows of different stacking aren't told apart. Wavenumbers are with the slab held still, so by the reduced mass the stretch of a bond to one of its atoms is too low, by up to about half where that atom is much the lighter. The layer is held still too, so the stretch of a heavy atom's bond to one of its light atoms can be several times too low. The layer's copies are spectators, and whatever the equation names is added to them. Every structure has that same count, which stay whole on the slab but are arranged anew, and its energy is taken against the layer alone, as its own search arranged it, which needn't be the lowest way. What is added can squeeze the spectators into the rest of a small cell, which can cost more than on a wide face at this coverage. Only a metal atom that is added, bare or in a complex, may bond to spectators, and not if one of its ligands is their like. Any other bond to one counts as another species, and so as another step. Whether such a layer would form, or last at a process's temperature, isn't tested here.", "the_layer_alone_in_rev-vdW-DF2": {"copies_by_their_bonds": {"O to 2 Si": 8, "O to 2 Nb and 1 Si": 6, "O to 1 Nb and 2 Si": 4, "O to 1 Nb and 1 Si": 3}, "copies_under_a_slab_atom": 2, "it_rebuilds_the_face": "It moves atoms of the slab by up to about 1.3 Å."}, "known_errors": ["Against 9 binding energies of H, O and small molecules on Ru, Rh and Ir, derived from measurements, the mean absolute error was 0.33 eV (29% of the mean size) in rev-vdW-DF2, 0.49 (43%) in r²SCAN+rVV10, 0.33 (29%) in optB88-vdW and 0.29 (25%) in RPBE. In rev-vdW-DF2, all of them were too strong. RPBE's error is mostly that of NH₃ and two alkanes, which it binds too weakly or not at all. In rev-vdW-DF2, 7 differences between them of over 0.2 eV (0.61 on average) were 25% off, and 100% had the right sign. So rev-vdW-DF2 missed our pass mark (0.2 eV and 25%, with differences under 50% off and 85% right in sign). Trends between faces are barely tested. No measured case had a halogen, a precursor or a large ligand, or was on Mo or a compound.", "That check is of clean faces. Among spectators only two values were checked, water's binding among O on Ru and CO's barrier to burning among O on Rh (with 0.44 of a layer, against the measured 0.5), and the mean absolute error was 0.18 eV (20% of the mean size) in rev-vdW-DF2, 0.33 (37%) in r²SCAN+rVV10, 0.18 (21%) in optB88-vdW and 0.27 (30%) in RPBE. These are too few for a pass.", "A lower arrangement may exist. A fragment that is no step's reactant has seldom had such a start.", "Of 161 random states and tops on covered faces, a search twice as long from another seed found one lower by over 0.1 eV for 29 (18%), by 1.12 eV at most, and only a higher one for 25. It found one for 1 of the 2 that had none.", "In 14 random cases with no spin in the narrower cells, VASP's r²SCAN+rVV10 gave the saddles' heights over their two ends within 0.008 eV of this program's on average (1.0% of their mean size), and 0.04 eV at worst."], "search": "The learned potential PET-MAD relaxed 118 starts, and then 64 changes to the lowest. Some were set aside, as one of the slab's atoms left its site (2 starts). Another learned potential relaxed the lowest again. DFT relaxed 5 of the proposed structures.", "reaction": "H2O(g) → O* + H2(g)", "its_energy_eV": {"covered": {"rev-vdW-DF2": -1.28, "r²SCAN+rVV10": -1.62, "optB88-vdW": -1.4, "RPBE": -0.83, "range": "0.79 eV, 62% of their mean size (0.34 eV without RPBE)", "signs": "agree"}, "clean": {"rev-vdW-DF2": -1.45, "r²SCAN+rVV10": -1.47, "optB88-vdW": -1.62, "RPBE": -0.98}}, "rise_from_the_clean_face_eV": {"rev-vdW-DF2": 0.17, "r²SCAN+rVV10": -0.15, "optB88-vdW": 0.22, "RPBE": 0.15, "range": "0.37 eV, 214% of their mean size (0.37 eV without RPBE)", "signs": "differ"}, "in_rev-vdW-DF2": {"bonded": "O to 2 Si", "bonded_on_the_clean_face": "O to 2 Nb and 1 Si", "bonds_to_the_slab_Å": {"O1–Si(s)": [1.66, 1.67]}, "bader_charge_e": -1.6, "work_function_eV": {"the_layer_alone": 5.9, "with_it": 5.93}, "wavenumbers_cm-1": "275 604 691", "to_the_nearest_spectators_Å": ["O1–O(l) 2.64", "O1–O(l) 2.67", "O1–O(l) 2.72"], "structure_Å": "O1 0.00 0.00 0.65; Si(s) -1.08 0.78 -0.35; Si(s) 0.62 -1.18 -0.35; O(l) -0.52 -2.38 -0.37; O(l) -0.28 2.14 -0.92; O(l) -2.36 1.35 0.51"}, "notes_on_the_results": {"doubts": ["O*, with the layer, moves an atom of the slab by about 1.25 Å, so it doesn't simply lie on the face as that was cut.", "O* on the clean face moves an atom of the slab by 0.78 Å, so it doesn't simply lie on the face as that was cut."]}, "run_times": ["a search for a fragment's layers with the learned potential PET-MAD (123 atoms): 10,681 s on 16 vCPUs (AMD EPYC).", "anneals by molecular dynamics, and relaxations with a learned potential, and not DFT (108 atoms): 64 s on one shared H100.", "relaxations with a learned potential, and not DFT, 2 runs (108 to 109 atoms): 1 to 2 s each on one shared H100.", "rev-vdW-DF2 relaxation of a slab in our DFT code, 10 runs (108 to 109 atoms): 73 to 312 s each on 16 vCPUs (AMD EPYC, Intel Xeon).", "rev-vdW-DF2 single point on a slab in our DFT code, with a search for lower electronic states, 3 runs (108 to 109 atoms): 23 to 357 s each on 16 vCPUs (AMD EPYC, Intel Xeon).", "a search for a fragment's poses with the learned potential PET-MAD (88 atoms): 60 s on 16 vCPUs (AMD EPYC).", "a search for a fragment's poses among spectators with the learned potential PET-MAD (109 atoms): 1,170 s on 16 vCPUs (Intel Xeon).", "r²SCAN+rVV10 single point on a slab in our DFT code, with a search for lower electronic states, 2 runs (108 to 109 atoms): 242 to 305 s each on 16 vCPUs (AMD EPYC, Intel Xeon).", "optB88-vdW single point on a slab in our DFT code, with a search for lower electronic states, 2 runs (108 to 109 atoms): 80 to 81 s each on 16 vCPUs (AMD EPYC, Intel Xeon).", "RPBE single point on a slab in our DFT code, with a search for lower electronic states, 2 runs (108 to 109 atoms): 32 to 62 s each on 16 vCPUs (AMD EPYC).", "rev-vdW-DF2 force constants of an adsorbate by finite differences in our DFT code (109 atoms): 104 s on 16 vCPUs (AMD EPYC)."]}